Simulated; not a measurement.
{"formula": "AlAsO4", "space_group": "Cmmm", "property": "effective masses", "method": {"name": "r²SCAN without spin–orbit coupling or phonons, as the bare bands' conductivity masses, averaged over each edge's carriers at 300 K", "program": "The DFT code and BoltzTraP2 26.3.1", "known_error": "In our tests against HSE06 with spin–orbit coupling, r²SCAN's mean masses were 8% off for the electrons of 12 semiconductors and 13% off for the holes of nine, which were mostly too light."}, "notes": ["A carrier's mass is the harmonic mean over directions.", "The distance to the next band is the least at one k-point, among the states within 0.1 eV of the edge.", "The remaining notes are on the crystal's structure and ground state.", "The gap in r²SCAN is typically 20 to 30% too narrow, by our tests."], "caution": "The crystal's structure or ground state is in some doubt; see the notes after the results.", "structure": {"cell": {"a": 5.993, "b": 6.339, "c": 2.827}, "sites": [["Al", "2a", 0, 0, 0], ["As", "2c", 0.5, 0, 0.5], ["O", "4h", 0.2003, 0, 0.5], ["O", "4i", 0, 0.3099, 0]], "relaxed_in": "r²SCAN", "starting_structure": "a calculated one from the Alexandria database"}, "values": {"electron_mass_mₑ": 0.34, "electron_masses_by_direction_mₑ": {"along c": 0.28, "along a": 0.3, "along b": 0.55}, "electron_density_of_states_mass_mₑ": 0.35, "effective_density_of_conduction_states_at_300_K_per_cm3": 5.2e+18, "conduction_bottom_at": "Γ", "distance_to_the_next_conduction_band_eV": 3.55, "hole_mass_mₑ": 1.4, "hole_masses_by_direction_mₑ": {"along a": 1.1, "along b": 1.4, "along c": 1.8}, "hole_density_of_states_mass_mₑ": 1.4, "effective_density_of_valence_states_at_300_K_per_cm3": 4e+19, "valence_top_at": "Γ", "distance_to_the_next_valence_band_eV": 0.72}, "ground_state": {"method": "r²SCAN", "program": "dft", "energy_above_hull_meV_per_atom": 11, "magnetic_order": "none"}, "notes_on_the_results": {"notes": ["The remaining notes are on the crystal's structure and ground state.", "The crystal lies 11 meV per atom above another structure of this formula, a measured one (COD 9008401) in space group P3_221."]}, "run_times": {"this_property": ["r²SCAN single point with band energies, 5 runs (6 atoms, 168 k-points): from 5 s (bands at 109 k-points) to 8 s (bands at 320 k-points) on 4 vCPUs (AMD EPYC), summing to 33 s.", "BoltzTraP2, band interpolation and Boltzmann transport (6 atoms, 2 bands, 356 irreducible k-points): 17 s on 4 vCPUs (AMD EPYC).", "Together these used 3.3 vCPU-minutes."]}}